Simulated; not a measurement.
{"material": "ZrO2 with Al on 12.5% of the cation sites and compensating vacancies on 3.12% of the O sites, as a (111) film at 0% biaxial strain", "series": ["ZrO2 with 2n Al on cation sites and n anion vacancies, in a cell of 32 formula units, as a (111) film at 0% strain: the number n changes", "Fluorite oxides with 4 Al on cation sites and 2 anion vacancies, in a cell of 32 formula units, as a (111) film at 0% strain: the host changes", "ZrO2 with 4 X on cation sites and 2 anion vacancies, in a cell of 32 formula units, as a (111) film at 0% strain: the element X changes", "ZrO2 with 4 Al on cation sites and 2 anion vacancies, in a cell of 32 formula units, as a (111) film: the strain changes"], "method": "Plane-wave PAW DFT in our DFT code, with static nuclei, in a neutral periodic cell of 32 formula units, Zr28Al4O62. Structures were searched with the learned potential PET-MAD, which also proposed the steps, and relaxed on r²SCAN+rVV10's forces at the k-point (¼, ¼, ¼). Values in r²SCAN, PBEsol and LDA are each relaxed again in that functional, on its own lattice, and HSE06's are single points on the r²SCAN+rVV10 structures. Energies, gaps and charges are taken on four k-points that include Γ, after a search for lower electronic states, which also tries spin in the main method, and in the others if the gap is narrow. A gap is between the last filled and the first empty level there, a defect's included. The smooth cutoff is centred at 570 eV, or 510 eV in HSE06. The film is a bulk cell with no surfaces, whose plane is held at this strain from the same composition's stress-free polar phase (positive is tensile). It can stretch and shear out of that plane. The polar phase's long axis is a, its polar and spacer layers alternate along b, and its polar axis is c. Space groups are those of the pure oxides. The starting state was tested for a plateau by relaxing its atoms further, towards 0.001 eV/Å, and then its cell if they moved, and any fall of over 0.5 meV per formula unit was kept. The reversed states and any minimum on a route weren't tested so. The cations are in one fixed quasi-random arrangement. Coordinations are Hoppe's effective ones, with their weighted bond lengths. The dopants' and vacancies' sites aren't searched again in the reversed state, so it can differ in energy. Uniform reversal is a climbing elastic band on which the rows of anions along c are held in step, as is the ions' net shift along a and b. The atoms are otherwise free. A barrier is its top over the starting state. That top wasn't tested for a second unstable direction, so a lower way may lie beside it. The polarisation is half the charge that a reversal moves along c, by Berry phases. Those phases, and the images' and the reversed state's energies, are at (¼, ¼, ¼). The steepest slope is the field along c at which the band's own path would run downhill throughout. Nothing is relaxed in a field, so it only estimates the intrinsic coercive field. Real films switch by nuclei and moving walls, at lower fields.", "known_errors": ["The checks against measurements give mean differences, for r²SCAN+rVV10 unless another method is named. Our marks were set beforehand. A value's is in brackets, and changes between compositions or stresses have to be within 50% of their size, with 80% going the right way.", "The polarisation by the tetragonal route, against spontaneous ones inferred from Y-doped HfO2 films: 12% off on 3 values (mark 20%). This met our marks.", "That polarisation, against √3 times the remanent one of (111) HfO2 films with Ce, Y or Zr: 2.1 times as large on 5 values (mark 20%); the changes are 46% off; 2 of 2 go the right way. This missed our marks. A remanent value counts only the part of a film that is polar and switches.", "The steepest slope of a uniform reversal's energy against its polarisation, on the route where it's least, against the coercive fields along c of (111) HfO2 films with Ce, Y or Zr: 7.7 times as large on 5 values (mark 50%). This missed our marks. Films switch by nuclei and moving walls.", "Barriers have no measured values. Other dopants weren't checked, nor the effects of vacancies or strain.", "VASP's r²SCAN+rVV10 differs by 4% on 22 barriers (of 74 meV per formula unit on average).", "In undoped crystals, on 24 barriers (of 106 meV per formula unit on average), the differences from the RPA are 5% for r²SCAN+rVV10, 7% for r²SCAN, 5% for PBEsol, 9% for LDA and 12% for HSE06.", "The free path is searched twice, the second time harder, and the lower sound one is kept. ", "Our DFT code warns that the Berry phases' mesh is coarse, but 2×2×4 k-points changed 15 polarisations by 0.3% at most.", "Another quasi-random arrangement of the dopants changed 48 uniform barriers by 11% on average, and 37 meV per formula unit at most."], "doubts": ["Some of these results are doubtful; see the notes after them."], "starting_state": {"r²SCAN+rVV10": {"a_b_c_A": [5.248, 5.002, 5.081], "angles_deg": [90.0, 89.7, 90.2], "volume_per_cation_site_A3": 33.34, "by_element": {"Al": {"coordination": 5.1, "bond_A": 1.892, "bader_charge_e": 2.59}, "Zr": {"coordination": 6.3, "bond_A": 2.128, "bader_charge_e": 2.68}, "O": {"coordination": 3.1, "bond_A": 2.089, "bader_charge_e": -1.38}}, "mean_anion_shifts_from_fluorite_A": {"tetragonal_along_a": 0.352, "polar_along_c": 0.17, "antipolar_along_c": 0.249}, "mean_stress_in_the_plane_GPa": -0.2}, "gap_eV": {"r²SCAN+rVV10": 4.22, "HSE06": 5.35}}, "uniform_reversal": {"by the tetragonal structure": {"motion": "The threefold oxygens go back through their fluorite sites, and the same layers end polar.", "no_band_to_a_reversed_state": "In r²SCAN+rVV10 the reversed state relaxed to a structure nearer to the tetragonal phase. It ended 0.33 Å rms from the pure tetragonal phase, with 1 atom over 0.7 Å from its sites, and 16% of the way to the polar phase.", "r²SCAN+rVV10": {"tetragonal_minimum": "a distorted one, in which only 57% of the Hf and Zr that could have eight bonds keep them", "anions'_mean_travel_against_the_cations_A": 0.138, "effective_charge_of_an_anion_over_that_travel_e": -1.95, "images": {"charge_switched_uC_per_cm2": [0.0, 3.3, 7.1, 11.2, 13.6, 20.5, 25.1], "energy_meV_per_formula_unit": [0.0, 2.1, 6.2, 9.4, 9.9, 6.5, 4.1], "largest_force_left_eV_per_A": 0.05}}, "top": {"r²SCAN+rVV10": {"a_b_c_A": [5.219, 5.032, 5.078], "angles_deg": [89.7, 90.1, 90.2], "volume_per_cation_site_A3": 33.34, "by_element": {"Al": {"coordination": 4.6, "bond_A": 1.863, "bader_charge_e": 2.59}, "Zr": {"coordination": 6.2, "bond_A": 2.126, "bader_charge_e": 2.69}, "O": {"coordination": 3.0, "bond_A": 2.082, "bader_charge_e": -1.38}}, "mean_anion_shifts_from_fluorite_A": {"tetragonal_along_a": 0.321, "polar_along_c": 0.093, "antipolar_along_c": 0.15}, "mean_stress_in_the_plane_GPa": 0.1}, "gap_eV": {"r²SCAN+rVV10": 4.24, "HSE06": 5.36}}}, "with the layers changing roles": {"motion": "The spacer layers turn polar as the polar ones turn into spacers. Halfway is the Pbcn structure, or the tetragonal one where the antipolar shift vanishes.", "no_band_to_a_reversed_state": "In r²SCAN+rVV10 the reversed state relaxed to a structure nearer to the tetragonal phase. It ended 0.31 Å rms from the pure tetragonal phase, with 2 atoms over 0.7 Å from its sites, and 16% of the way to the polar phase."}, "across the cation planes": {"motion": "The threefold oxygens go on through a plane of cations, by the Pbcm structure. That moves charge the opposite way to the other two routes.", "no_band_to_a_reversed_state": "In r²SCAN+rVV10 the reversed state relaxed to a structure nearer to the tetragonal phase. It ended 0.31 Å rms from the pure tetragonal phase, with 1 atom over 0.7 Å from its sites, and 21% of the way to the polar phase."}}, "notes_on_the_results": {"doubts": ["The cell that is listed as the polar phase is strongly distorted, and lies 32% of the way to the tetragonal phase. The other energies count from it."]}, "run_times": ["tighter r²SCAN+rVV10 relaxations of the phases in our DFT code, 7 runs (94 atoms): 41 to 361 s each on 8 vCPUs (AMD EPYC, AMD EPYC 9755, Intel Xeon).", "one route's r²SCAN+rVV10 relaxations and elastic bands in our DFT code, with starts and steps from PET-MAD, 3 runs (94 atoms): 359 to 1,349 s each on 8 vCPUs (AMD EPYC 9755).", "r²SCAN+rVV10 single points in our DFT code, with a search for lower electronic states and Bader charges (94 atoms): 682 s on 8 vCPUs (AMD EPYC).", "the phases, bands and saddle relaxed again in r²SCAN, in our DFT code, with steps from PET-MAD, 2 runs (94 atoms): 129 to 271 s each on 8 vCPUs (AMD EPYC 9755, Intel Xeon).", "tighter r²SCAN relaxations of the phases in our DFT code, 2 runs (94 atoms): 42 to 172 s each on 8 vCPUs (AMD EPYC, AMD EPYC 9755).", "r²SCAN single points in our DFT code, with a search for lower electronic states (94 atoms): 343 s on 8 vCPUs (Intel Xeon).", "the phases, bands and saddle relaxed again in PBEsol, in our DFT code, with steps from PET-MAD, 2 runs (94 atoms): 64 to 173 s each on 8 vCPUs (AMD EPYC, AMD EPYC 9755).", "tighter PBEsol relaxations of the phases in our DFT code, 2 runs (94 atoms): 36 to 133 s each on 8 vCPUs (AMD EPYC, AMD EPYC 9755).", "PBEsol single points in our DFT code, with a search for lower electronic states (94 atoms): 59 s on 8 vCPUs (AMD EPYC).", "the phases, bands and saddle relaxed again in LDA, in our DFT code, with steps from PET-MAD, 2 runs (94 atoms): 86 to 267 s each on 8 vCPUs (AMD EPYC, AMD EPYC 9755).", "tighter LDA relaxations of the phases in our DFT code, 2 runs (94 atoms): 28 to 105 s each on 8 vCPUs (AMD EPYC, AMD EPYC 9755).", "LDA single points in our DFT code, with a search for lower electronic states (94 atoms): 54 s on 8 vCPUs (AMD EPYC).", "HSE06 single points in our DFT code, with a search for lower electronic states, 2 runs (94 atoms): 33 to 38 s each on one H100.", "r²SCAN+rVV10 single points in our DFT code, with a search for lower electronic states and Berry phases (94 atoms): 384 s on 8 vCPUs (AMD EPYC 9755)."]}